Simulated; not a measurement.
{"formula": "Li2Ni3TeO8", "space_group": "C2/m", "property": "a calculation that gave no result", "of": {"calculation": "magnetocrystalline anisotropy", "settings": {"functional": "r2SCAN", "self-consistent": false}}, "method": {"name": "magnetocrystalline anisotropy, for the crystal as relaxed in r²SCAN+U (U = 2.4 eV on Ni)", "program": "dft"}, "notes": ["The remaining notes are on the crystal's structure and ground state.", "In our tests on oxides of divalent Mn or Ni, the gap in r²SCAN with a U was mostly too narrow, by up to 1.8 eV.", "r²SCAN+U can choose the wrong magnetic order, or give one to a crystal that really has none."], "structure": {"cell": {"a": 10.145, "b": 5.816, "c": 6.013, "beta": 125.47}, "sites": [["Li", "4i", 0.3717, 0, 0.5952], ["Ni", "2a", 0, 0, 0], ["Ni", "4e", 0.25, 0.25, 0], ["Te", "2c", 0, 0, 0.5], ["O", "4i", 0.2327, 0, 0.7295], ["O", "4i", 0.241, 0, 0.1863], ["O", "8j", 0.0135, 0.2296, 0.7474]], "relaxed_in": "r²SCAN+U (U = 2.4 eV on Ni)", "starting_structure": "a calculated one from the Materials Project"}, "ground_state": {"method": "r²SCAN+U", "program": "dft", "energy_above_hull_meV_per_atom": 2, "magnetic_order": "antiferromagnetic"}, "notes_on_the_results": {"notes": ["The anisotropy is not settled, since the spins' response to spin–orbit coupling comes out unstable. An unstable response may be the method's fault, or the calculated collinear order may be no minimum."]}, "run_times": {"this_calculation": ["r²SCAN single point with force-theorem magnetic anisotropy, stopped by an error, 3 runs (28 atoms, 64 k-points, spin-polarised): 79 s to 3.8 min each on 16 vCPUs (Intel Xeon), summing to 6.8 min."]}}